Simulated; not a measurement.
{"formula": "Sc4HfN4", "space_group": "I4/m", "property": "plasma frequency and Fermi velocity", "method": {"name": "r²SCAN", "program": "The DFT code and BoltzTraP2 26.3.1", "known_error": "In our tests on 28 metals, its plasma frequencies missed the measured ones by 13% in the median and were mostly too high, most of all in the magnets Fe and FeSn, at 1.7 and 2.6 times the measured."}, "notes": ["BoltzTraP2 interpolated the bands from 644 irreducible k-points. The sums over the Fermi surface are at 300 K, without spin–orbit coupling. The plasma frequency is Drude's, unscreened. All electrons are taken to have one mean free path λ, which isn't calculated. Correlations that make electrons heavier are left out."], "values": {"plasma_frequency_eV": 3.37, "rms_fermi_velocity_1e5_m_per_s": 4.7, "resistivity_times_mean_free_path_1e-16_ohm_m2": 21.7, "lowest_plasma_frequency_eV": 2.69, "highest_plasma_frequency_eV": 3.66, "resistivity_times_mean_free_path_along_best_axis_1e-16_ohm_m2": 19.8, "resistivity_times_mean_free_path_along_worst_axis_1e-16_ohm_m2": 27.1}, "structure": {"cell": {"a": 7.157, "c": 4.5}, "sites": [["Sc", "8h", 0.1875, 0.3914, 0], ["Hf", "2a", 0, 0, 0], ["N", "8h", 0.0972, 0.7061, 0]], "relaxed_in": "r²SCAN", "starting_structure": "a calculated one from the Alexandria database"}, "ground_state": {"method": "r²SCAN", "program": "dft", "energy_above_hull_meV_per_atom": 58, "magnetic_order": "none"}, "notes_on_the_results": {"notes": ["The plasma frequency is 3.66 eV in the ab plane and 2.69 along c, with a root mean square of 3.37. On their own k-mesh, these sums have 0.25 states per eV and atom at the Fermi level.", "The resistivity times λ is 19.8 × 10⁻¹⁶ Ω m² in the ab plane and 27.1 along c, with a harmonic mean of 21.7."]}, "run_times": {"this_property": ["r²SCAN single point with band energies (9 atoms, 384 k-points, bands at 94 k-points): 15 s on 4 vCPUs (AMD EPYC).", "r²SCAN single point with band energies, 4 runs (9 atoms, 384 k-points): from 10 s (bands at 282 k-points) to 14 s (bands at 644 k-points) on 16 vCPUs (AMD EPYC), summing to 46 s.", "BoltzTraP2, band interpolation and Boltzmann transport, 3 runs (9 atoms, 3 bands): from 4 s (94 irreducible k-points) to 4 s (644 irreducible k-points) on 4 vCPUs (Intel Xeon), summing to 12 s.", "Together these used 14 vCPU-minutes."]}}